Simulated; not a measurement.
{"formula": "Na3AmSb2", "space_group": "P-3m1", "property": "Mössbauer parameters", "of": {"nucleus": "121Sb"}, "method": {"name": "r²SCAN+rVV10", "program": "dft", "known_error": "In our tests its isomer shifts missed 16 measured ones by 0.5 mm/s on average, and its quadrupole couplings missed 83 measured ones of various elements, three of them Sb's, by 10% in the median."}, "notes": ["The parameters are for atoms at rest. Velocities are for the γ ray of 37.13 keV. The coupling is eQVzz, for the ground level's tabulated quadrupole moment Q of −543 mb (Stone, IAEA, INDC(NDS)-0833, 2021).", "The hyperfine field rests on the calculated magnetic order, leaves out its orbital and dipolar parts, and isn't given as a value. At Sb in Pd₂MnSb it was 15% too large (Phys. Rev. C 13, OSTI 7362589).", "The isomer shift is against InSb, from the density at the nucleus by a straight line that is fitted to the measured shifts of 16 sites. In our tests that line put InSb itself at +0.47 mm/s, and not at zero. How well it ranks similar crystals hasn't been tested.", "Spin–orbit coupling is left out, which can move the gradients at and beside Am and Sb. In our tests it moved some heavy elements' by next to nothing, and Bi's in Bi₂Se₃ by over half.", "The gradients are those of the magnetic state, whose order, uneven filling of the orbitals or slight distortion can give a site a gradient or an asymmetry that the structure's symmetry forbids.", "The remaining notes are on the crystal's structure and ground state.", "Nearly all the compounds of Am from which the hull is built are copies of like elements' compounds, so a missing competing phase is likelier than usual.", "A partly filled 5f shell has several states in r²SCAN, and a calculation can end in one that is up to 0.1 eV per atom above the lowest, with another gap and another ranking of the magnetic orders. In our tests, r²SCAN's volumes for metals with moments on americium ran from 4 to 15% too large. In our tests against measurement, r²SCAN bound trivalent americium too weakly, by about 0.8 eV for each Am atom, and tetravalent by 0.4. So it can make americium divalent where it really isn't.", "The ground state's moments on americium are the spins alone, without the orbital moments that spin–orbit coupling brings. In trivalent americium, the usual kind, the orbital moment cancels the spin, so americium may really have no moment.", "DFT can miss strong correlation in the 5f bands of americium, so the real states at the Fermi level may be quite different.", "r²SCAN+rVV10 can give a metal moments that are too large, or that the real one lacks, and can choose the wrong order."], "structure": {"cell": {"a": 5.033, "c": 7.423}, "sites": [["Na", "1a", 0, 0, 0], ["Na", "2d", "1/3", "2/3", 0.1736], ["Am", "1b", 0, 0, 0.5], ["Sb", "2d", "1/3", "2/3", 0.7203]], "relaxed_in": "r²SCAN+rVV10", "starting_structure": "a guess, made by putting other elements into another crystal's structure, with its cell estimated from like compounds, by learned potentials and a fit to DFT's volumes"}, "values": {"sites": {"Sb": {"isomer_shift_mm_per_s": 0.88, "quadrupole_coupling_mm_per_s": -3.65, "Vzz_1e21_V_per_m2": 8.34, "asymmetry": 0, "Vzz_axis": "along c (towards a neighbouring Na)", "contact_hyperfine_field_T": null}}}, "ground_state": {"method": "r²SCAN+rVV10", "program": "dft", "energy_above_hull_meV_per_atom": 46, "magnetic_order": "antiferromagnetic"}, "notes_on_the_results": {"notes": ["At Sb the calculation gives a contact hyperfine field of size 16.1 T.", "By Löwdin's projections, Sb's valence shell holds 1.59 s and 4.19 p electrons, of which the p orbital along the axis of Vzz holds 1.37 electrons, and the two across it 1.41 each on average. These counts move charge from anions to cations, so they compare only between sites with like neighbours, and to about 0.03 electron. In our tests an imbalance of under 0.2 electron followed the gradient poorly. In a few test crystals an s electron was worth about −19 mm/s of shift, and a p electron +1."]}, "run_times": {"this_property": ["r²SCAN+rVV10 single point with electric field gradients, 2 runs (12 atoms, spin-polarised): 52 s (400 k-points) and 70 s (845 k-points) on 16 vCPUs (Intel Xeon).", "r²SCAN+rVV10 single point (12 atoms, 400 k-points, spin-polarised): 58 s on 16 vCPUs (Intel Xeon).", "Together these used 48 vCPU-minutes."]}}